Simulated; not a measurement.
{"formula": "MgCu3Al2", "space_group": "P4/mmm", "property": "relaxed structure and formation energy", "method": {"name": "r²SCAN", "program": "dft", "known_error": "On alloys and other crystals with few anions or none in our tests, it missed measured formation enthalpies by 0.05 eV per atom and volumes by 1.5% on average. Its competing phases and elements may have used any of our builds. Put on one zero, their energies agreed within 0.13 meV per atom in nine of ten, but about one magnetic run in fifty ended in another state."}, "notes": ["A learned potential took the relaxation's first steps, and DFT finished it. No distortion of lower symmetry was looked for, except any that an order of spins or orbitals brings, so the crystal may be unstable against one.", "The hull is built from a list of measured and predicted phases of these elements, in the same method. Most of those were relaxed by a learned potential and then loosely by DFT, which in a few left the potential's cell as it was.", "In our tests the cohesive energies of 22 transition metals missed by 0.4 eV per atom on average, and a compound carries its elements' errors in proportion.", "The states at the Fermi level are averaged over about 0.1 eV.", "A label such as Cu1 counts that element's sites, in the structure's order.", "The formation energy is relative to hcp Mg, fcc Cu and fcc Al.", "Our list of phases has no other structure of this formula, so none was compared."], "structure": {"cell": {"a": 3.001, "c": 9.07}, "sites": [["Mg", "1a", 0, 0, 0], ["Cu", "1d", 0.5, 0.5, 0.5], ["Cu", "2h", 0.5, 0.5, 0.189], ["Al", "2g", 0, 0, 0.3379]], "relaxed_in": "r²SCAN", "before_relaxation": {"source": "a calculated one from the Alexandria database", "space_group": "P4/mmm", "cell": {"a": 3.087, "c": 8.887}, "sites": [["Mg", "1a", 0, 0, 0], ["Cu", "1d", 0.5, 0.5, 0.5], ["Cu", "2h", 0.5, 0.5, 0.1898], ["Al", "2g", 0, 0, 0.3402]]}}, "values": {"formation_energy_eV_per_atom": -0.183, "energy_above_hull_meV_per_atom": 65, "cohesive_energy_eV_per_atom": 3.61, "band_gap_eV": 0.0, "states_at_fermi_level_per_eV_per_atom": 0.23, "unenhanced_sommerfeld_coefficient_mJ_per_K2_per_mol_of_atoms": 0.54, "density_g_per_cm3": 5.47, "volume_Å3_per_atom": 13.62, "magnetic_order": "none", "dimensions_of_bonding": 3, "is_polar": false, "nearest_neighbours_Å": {"Cu–Al": 2.52, "Mg–Cu": 2.73}, "neighbours": {"Mg": "8 Cu at 2.73 Å, 4 Mg at 3.00 Å and 2 Al at 3.06 Å", "Cu1": "8 Al at 2.58 Å and 6 Cu (2 at 2.82 and 4 at 3.00 Å)", "Cu2": "4 Al at 2.52 Å, 4 Mg at 2.73 Å and 5 Cu (1 at 2.82 and 4 at 3.00 Å)", "Al": "8 Cu (4 at 2.52 and 4 at 2.58 Å), 5 Al (1 at 2.94 and 4 at 3.00 Å) and 1 Mg at 3.06 Å"}, "lowest_mixture_of_other_formulas": [{"formula": "Mg2Cu6Al5", "space_group": "Pm-3", "share_of_atoms": 0.677, "formation_energy_eV_per_atom": -0.255, "structure_is_from": "the Materials Project"}, {"formula": "Mg2Cu3Al", "space_group": "P6_3/mmc", "share_of_atoms": 0.188, "formation_energy_eV_per_atom": -0.232, "structure_is_from": "Alexandria"}, {"formula": "Cu9Al4", "space_group": "P-43m", "share_of_atoms": 0.135, "formation_energy_eV_per_atom": -0.23, "structure_is_from": "the Materials Project"}], "energy_above_that_mixture_meV_per_atom": 65}, "notes_on_the_results": {"notes": ["No lower state came from starting with parallel spins."]}, "run_times": {"relaxation_and_ground_state": ["The learned potential PET-MAD, first guess at the structure, which DFT may not use (6 atoms): 14 s on 4 vCPUs (AMD EPYC).", "r²SCAN single point, 5 runs (6 atoms): from 6 s (392 k-points, light settings) to 11 s (1,152 k-points) on 4 vCPUs, summing to 40 s.", "r²SCAN relaxation (6 atoms, 486 k-points, 5 steps): 15 s on 4 vCPUs (AMD EPYC).", "r²SCAN relaxation (6 atoms, 1,152 k-points, 5 steps): 7 s on 16 vCPUs (Intel Xeon).", "r²SCAN single point with band energies (6 atoms, 486 k-points, bands at 247 k-points): 13 s on 4 vCPUs (AMD EPYC).", "Together these used 7.3 vCPU-minutes."]}}